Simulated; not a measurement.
{"formula": "Sr4SeS3", "space_group": "C2/m", "property": "point defect", "of": {"defect": "F on Se's site"}, "method": {"name": "HSE06 supercell at one k-point, with the atoms held where r²SCAN+rVV10 left them after a search in PBEsol, and corrected for its size", "program": "VASP 6.6.1, with our DFT code for the band gap and the permittivities, and pydefect 0.10.1 for the correction"}, "notes": ["Charges from +1 to −1 were calculated, in a supercell of 48 atoms whose images lie 11.4 Å apart. There, at one mean-value k-point, away from Γ, VASP relaxed twelve defect structures with PBEsol, and then, with r²SCAN+rVV10, the best at each charge that the defect held. A relaxation stops, often at its first step in the second functional, once it is predicted to gain under 4 meV more in the first or 8 meV in the second, and that gain is counted. One that runs out of steps may have up to 50 meV left. The size correction (after Kumagai and Oba) uses a static permittivity of 10.3.", "Only the nearest neighbours are listed, so longer bonds may be left out.", "The remaining notes are on the crystal's structure and ground state.", "The gap in r²SCAN+rVV10 is typically 20 to 30% too narrow, by our tests."], "caution": "Some of these results are doubtful; see the notes after them.", "values": {"host_band_gap_eV": 3.27, "stable_charges": [1, 0], "transition_levels": [{"charges": "+1/0", "above_valence_band_eV": null, "below_conduction_band_eV": null}]}, "structure": {"cell": {"a": 14.241, "b": 4.293, "c": 7.44, "beta": 100.04}, "sites": [["Sr", "4i", 0.1255, 0, 0.3804], ["Sr", "4i", 0.3714, 0, 0.129], ["Se", "2a", 0, 0, 0], ["S", "2d", 0, 0.5, 0.5], ["S", "4i", 0.2514, 0, 0.7491]], "relaxed_in": "r²SCAN+rVV10", "starting_structure": "a calculated one from the Materials Project"}, "ground_state": {"method": "r²SCAN+rVV10", "program": "our DFT code", "energy_above_hull_meV_per_atom": 5, "magnetic_order": "none"}, "notes_on_the_results": {"notes": ["VASP then ran HSE06 on three of the defect's structures and on the perfect cell, with the atoms held. Those are the states that were stable in r²SCAN or might become so, and the hybrid hasn't tested any other charge. The valence-band top is the perfect cell's highest level, moved by r²SCAN's step from its k-point to the true top, and the gap of 3.3 eV is HSE06's by our DFT code.", "A carrier that is widely spread in r²SCAN isn't shown to be localised in the hybrid. In so small a cell its exchange with itself and the size correction then make its level too deep, so that isn't settled.", "As the Fermi level rises through the gap, the defect's charge goes from +1 to 0. (+1/0) isn't settled, and came out 3.17 eV above the valence-band top and 0.11 eV below the conduction-band bottom. No negative state was found to be stable in the gap (though the crossing (0/−1) lies only 0.47 eV inside the conduction band).", "Counting from the valence-band top, the study from r²SCAN+rVV10's energies, in the same gap, has (+1/0) not settled.", "At a charge of +1, it has 3 Sr at 2.59 to 2.70 Å, where Se had 6 Sr at 3.08 Å (of which 3 Sr are now 3.56 to 3.64 Å away), and lies 0.7 Å off the site. At a charge of 0, with one unpaired electron and 69% of the atoms' spin on three Sr and one F, it has 3 Sr at 2.43 Å, where Se had 6 Sr at 3.08 Å (of which 3 Sr are now 3.99 to 4.06 Å away), and lies 1.3 Å off the site.", "At a charge of 0 the structure wasn't relaxed in the hybrid, and may spread the electron too far in so polar a crystal, so its level may be deeper.", "At a charge of −1 the extra electrons spread widely from each of the search's usual starting structures that settled in PBEsol, whose conduction band lies too low. So four distorted starting structures were relaxed again at a k-point where that band lies 0.33 eV higher. The lowest structure that kept those electrons localised was relaxed in r²SCAN+rVV10 at the usual k-point, and kept them there too.", "HSE06 often makes so wide a gap too narrow, by a few tenths of an eV or, in the widest, by over 2 eV, so levels may lie further from one edge or both than is given, and one just inside the true gap may be missed."], "on_the_method": {"known_error": "Twenty donors' levels were 0.13 eV from measured ones on average, but the eight deeper than 0.1 eV were 0.3 off and the worst 1.2."}}, "run_times": {"this_property": ["Our DFT code, r²SCAN single point, 2 runs (8 atoms): 8 s (48 k-points) and 12 s (200 k-points) on 4 vCPUs (AMD EPYC).", "Our DFT code, r²SCAN single point with band energies, 3 runs (8 atoms, 48 k-points): from 8 s (bands at 15 k-points) to 19 s (bands at 97 k-points) on 4 vCPUs (AMD EPYC), summing to 37 s.", "Our DFT code, HSE06 single point (8 atoms, 48 k-points): 23 s on 16 vCPUs (AMD EPYC).", "Our DFT code, r²SCAN single point with band energies (8 atoms, 80 k-points, bands at 4 k-points): 8 s on 4 vCPUs (AMD EPYC 9R45).", "Our DFT code, r²SCAN DFPT Γ-point phonons, permittivity and Born charges with their ground state (8 atoms, 48 k-points, further k-points of its own for the field's response): 2.2 min on 4 vCPUs (Intel Xeon Platinum 8488C).", "pydefect, finite-size charge corrections, 16 runs: 1 to 3 s each on 4 vCPUs, summing to 27 s.", "Its runs, timed or not, include those on the perfect crystal, and the semilocal search for the defect's structures."]}}